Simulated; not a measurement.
{"material": "amorphous Si₀.₉Be₀.₁O₁.₉ on 4H-SiC", "family": "amorphous insulators on GaN and silicon carbide", "design": {"channel": "4H-SiC", "host": "Si", "guest": "Be", "share": 0.1, "nitrogen": 0}, "what": "one cell of amorphous Si₀.₉Be₀.₁O₁.₉", "formula": "Be4O76Si36", "method": "Quenched from the melt with the learned potential PET-MAD, which also gave the vibrations, and relaxed with its cell in r²SCAN (our DFT code). The gap with vibrations is from one snapshot, so its difference from the gap at rest is noisy. A gap is at Γ. It passes over one filled level for every 20 anions, and up to as many empty ones that are spread over fewer than ten atoms. The optical permittivity is from r²SCAN in VASP.", "check_against_measurements": {"summary": "Barriers for holes were compared with 18 photoemission values from three groups, mostly of simple oxides on GaN. A change of insulator within one group's values was 0.63 eV off, against 1.03 eV for predicting no change, but among the metal oxides alone it was hardly better than predicting no change. Barriers for electrons failed the same check (1.6 eV off, no better than no change), and oxynitrides, the interface's own dipole and the other properties are unchecked.", "properties": {"barrier for holes": {"bar": "missed, with an error in a change of 0.63 eV, where 0.5 was allowed and predicting no change gives 1.03", "least_change_taken_as_resolved": "0.65 eV"}}, "failed": {"barrier for electrons": "an error in a change of 1.63 eV, against a bar of 0.50 and 1.60 for predicting no change"}}, "known_limit": "Against 12 measured cases on GaN and SiC, ten of this method's conduction edges were within about 0.8 eV, as often high as low. MgO's was about 3 eV too low, and that of an oxide of Al and Ti 1.5 eV too high. So a change in the barrier for electrons between insulators was no better than predicting none.", "caveats": ["By our own rule, a cell is partly crystallised if its cations' strongest Bragg peak is over half a perfect crystal's. Glassy ones have 0.15 to 0.4 of it, and some lie between.", "The hybrid's gaps of these glasses can miss those of real films by about 2 eV either way. Silica's is 9.9 eV against a measured 8.9 (Afanas'ev and Stesmans, 2000), and MgO's barriers on GaN are 2.3 eV for holes and 0.1 for electrons, against a measured 1.2 and 2.8 (Supardan and colleagues, 2019)."], "quench_ps": 13.8, "partly_crystallised": false, "density_g_cm3": 2.256, "optical_permittivity_zz": 2.147, "gap_ev": {"r2scan": 5.837, "hse06": 6.958, "dielectric_dependent_pbe0": 9.937, "dielectric_dependent_pbe0_with_vibrations": 9.639}, "cations": {"Be": {"anions_around": 2.75, "median_bond_angstrom": 1.5}, "Si": {"anions_around": 4.0, "median_bond_angstrom": 1.619}}, "largest_force_left_ev_angstrom": 0.036, "structure_from_learned_potential": {"lattice_angstrom": [[11.857, 0.0, 0.0], [0.0, 11.857, 0.0], [0.0, 0.0, 11.857]], "sites_fractional": [["O", 0.4328, 0.3388, 0.1322], ["O", 0.9978, 0.1976, 0.9756], ["O", 0.6849, 0.5799, 0.5587], ["O", 0.0313, 0.4855, 0.2859], ["Si", 0.2106, 0.6342, 0.5885], ["O", 0.4751, 0.5195, 0.6009], ["O", 0.119, 0.053, 0.8699], ["Si", 0.8477, 0.2287, 0.3517], ["Si", 0.0781, 0.1829, 0.8691], ["Si", 0.3785, 0.4821, 0.5116], ["O", 0.2244, 0.8591, 0.9063], ["Si", 0.8262, 0.9468, 0.8427], ["Si", 0.0171, 0.8386, 0.2073], ["O", 0.4983, 0.9482, 0.7079], ["Si", 0.7546, 0.3115, 0.5803], ["O", 0.8351, 0.5669, 0.2082], ["Si", 0.8254, 0.5488, 0.5516], ["Si", 0.6265, 0.4525, 0.8744], ["Si", 0.2558, 0.3791, 0.8711], ["Si", 0.8555, 0.6716, 0.1222], ["O", 0.9704, 0.5516, 0.8301], ["O", 0.7782, 0.2351, 0.6914], ["O", 0.8409, 0.0824, 0.8371], ["O", 0.8056, 0.2382, 0.4793], ["Si", 0.0822, 0.8104, 0.4613], ["Si", 0.103, 0.5806, 0.8163], ["O", 0.6072, 0.2046, 0.1179], ["O", 0.382, 0.5845, 0.4148], ["O", 0.8441, 0.6206, 0.997], ["O", 0.337, 0.034, 0.8373], ["O", 0.3585, 0.6766, 0.8667], ["Be", 0.5137, 0.2857, 0.4811], ["O", 0.8527, 0.3573, 0.3008], ["O", 0.2233, 0.4129, 0.1901], ["O", 0.1439, 0.6556, 0.9232], ["O", 0.1367, 0.8852, 0.1662], ["Si", 0.4926, 0.6737, 0.8991], ["Si", 0.2558, 0.7313, 0.9414], ["O", 0.2503, 0.5051, 0.5653], ["O", 0.3175, 0.0359, 0.6107], ["O", 0.754, 0.1576, 0.2827], ["O", 0.9032, 0.0597, 0.6257], ["O", 0.0211, 0.8138, 0.3416], ["O", 0.7704, 0.7808, 0.1341], ["O", 0.1774, 0.9057, 0.4743], ["Si", 0.2191, 0.9941, 0.1751], ["O", 0.8304, 0.4239, 0.6033], ["O", 0.8443, 0.9013, 0.968], ["O", 0.0279, 0.3101, 0.1547], ["O", 0.5393, 0.7991, 0.8724], ["O", 0.1352, 0.2936, 0.3464], ["O", 0.4649, 0.7709, 0.2128], ["Si", 0.5317, 0.2943, 0.049], ["Si", 0.8951, 0.4882, 0.303], ["O", 0.2468, 0.0351, 0.0471], ["O", 0.8602, 0.5443, 0.4207], ["Si", 0.4018, 0.7088, 0.4688], ["O", 0.1084, 0.9883, 0.6577], ["O", 0.4087, 0.3595, 0.4667], ["O", 0.3003, 0.4358, 0.9875], ["O", 0.9657, 0.1586, 0.3507], ["Be", 0.5908, 0.4804, 0.5804], ["Si", 0.8108, 0.9092, 0.1006], ["O", 0.5592, 0.5679, 0.8449], ["Be", 0.8684, 0.7603, 0.5621], ["O", 0.3624, 0.3523, 0.7913], ["O", 0.6131, 0.7557, 0.6788], ["O", 0.9161, 0.4079, 0.9932], ["O", 0.1256, 0.6865, 0.4914], ["O", 0.6036, 0.4029, 0.001], ["O", 0.6266, 0.355, 0.5516], ["O", 0.5395, 0.1703, 0.4437], ["O", 0.1526, 0.1195, 0.4772], ["O", 0.3366, 0.9586, 0.2301], ["Si", 0.728, 0.1503, 0.1489], ["Si", 0.473, 0.2743, 0.8073], ["Si", 0.1952, 0.0157, 0.5545], ["Si", 0.4264, 0.8766, 0.2923], ["O", 0.3844, 0.5534, 0.1692], ["O", 0.5099, 0.6602, 0.0327], ["Si", 0.1057, 0.3781, 0.2438], ["Si", 0.647, 0.7195, 0.5532], ["O", 0.4666, 0.1682, 0.7217], ["Si", 0.3364, 0.4357, 0.1205], ["O", 0.9217, 0.9329, 0.1781], ["Si", 0.8734, 0.5135, 0.9178], ["O", 0.9235, 0.8895, 0.7615], ["O", 0.3236, 0.7141, 0.5838], ["O", 0.7591, 0.4758, 0.8528], ["Si", 0.8798, 0.1526, 0.7261], ["Si", 0.4035, 0.0459, 0.7186], ["O", 0.7279, 0.0168, 0.1145], ["Si", 0.4141, 0.6794, 0.1271], ["O", 0.4794, 0.2318, 0.9382], ["O", 0.8922, 0.6464, 0.6125], ["O", 0.1875, 0.2617, 0.8853], ["O", 0.1568, 0.0889, 0.2529], ["O", 0.5366, 0.7306, 0.478], ["O", 0.2991, 0.7306, 0.0709], ["O", 0.0007, 0.2109, 0.7578], ["Si", 0.5871, 0.8596, 0.7612], ["O", 0.5829, 0.3551, 0.7871], ["O", 0.8225, 0.2284, 0.0895], ["O", 0.1374, 0.6482, 0.7029], ["Si", 0.979, 0.9491, 0.6519], ["Si", 0.939, 0.2887, 0.0548], ["Be", 0.5398, 0.0659, 0.3869], ["O", 0.1702, 0.4633, 0.8108], ["O", 0.5269, 0.9554, 0.334], ["O", 0.7554, 0.787, 0.5118], ["Si", 0.2333, 0.9944, 0.9168], ["O", 0.7033, 0.9218, 0.7925], ["O", 0.3589, 0.8122, 0.3924], ["O", 0.9754, 0.8487, 0.5519], ["O", 0.9819, 0.7225, 0.1442], ["Si", 0.1033, 0.162, 0.3564]]}, "structure_after_r2scan": {"lattice_angstrom": [[11.694, 0.053, -0.221], [0.053, 11.662, -0.042], [-0.221, -0.042, 12.22]], "sites_fractional": [["O", 0.4277, 0.3375, 0.1265], ["O", 0.9982, 0.1886, 0.9822], ["O", 0.6837, 0.5809, 0.5516], ["O", 0.0301, 0.4882, 0.2858], ["Si", 0.2032, 0.6359, 0.5886], ["O", 0.4742, 0.5193, 0.6033], ["O", 0.1181, 0.0546, 0.8669], ["Si", 0.8515, 0.2277, 0.3505], ["Si", 0.0742, 0.1854, 0.876], ["Si", 0.3727, 0.4787, 0.5183], ["O", 0.2201, 0.859, 0.9061], ["Si", 0.8353, 0.9459, 0.8384], ["Si", 0.0201, 0.8394, 0.2115], ["O", 0.4993, 0.9404, 0.7202], ["Si", 0.7561, 0.31, 0.5675], ["O", 0.8313, 0.5647, 0.1995], ["Si", 0.826, 0.5517, 0.5371], ["Si", 0.6273, 0.4464, 0.8806], ["Si", 0.2529, 0.3822, 0.8733], ["Si", 0.859, 0.6698, 0.118], ["O", 0.9655, 0.5542, 0.8229], ["O", 0.7773, 0.2435, 0.6822], ["O", 0.8339, 0.0847, 0.8299], ["O", 0.7992, 0.2297, 0.4703], ["Si", 0.0756, 0.8139, 0.4625], ["Si", 0.0996, 0.583, 0.8094], ["O", 0.6054, 0.2045, 0.1224], ["O", 0.3733, 0.5784, 0.4206], ["O", 0.8554, 0.6192, 0.9952], ["O", 0.3373, 0.0314, 0.8432], ["O", 0.3602, 0.6792, 0.8702], ["Be", 0.51, 0.2812, 0.4898], ["O", 0.8503, 0.3596, 0.3059], ["O", 0.2163, 0.4181, 0.1779], ["O", 0.1425, 0.6545, 0.9172], ["O", 0.143, 0.881, 0.1759], ["Si", 0.4955, 0.672, 0.9069], ["Si", 0.2553, 0.7307, 0.9407], ["O", 0.2448, 0.5046, 0.5694], ["O", 0.3211, 0.0305, 0.6183], ["O", 0.7678, 0.1525, 0.271], ["O", 0.8992, 0.0658, 0.6276], ["O", 0.0159, 0.8231, 0.3433], ["O", 0.7739, 0.7829, 0.1183], ["O", 0.1765, 0.9045, 0.4808], ["Si", 0.2218, 0.9948, 0.175], ["O", 0.8377, 0.4222, 0.5791], ["O", 0.8593, 0.9052, 0.9621], ["O", 0.0215, 0.3075, 0.16], ["O", 0.5517, 0.7936, 0.879], ["O", 0.1482, 0.2986, 0.3402], ["O", 0.4681, 0.7698, 0.215], ["Si", 0.5294, 0.2931, 0.0499], ["Si", 0.8919, 0.492, 0.2996], ["O", 0.2418, 0.0325, 0.0485], ["O", 0.8541, 0.5578, 0.4088], ["Si", 0.3914, 0.7078, 0.4674], ["O", 0.1093, 0.0014, 0.6519], ["O", 0.4001, 0.3522, 0.4776], ["O", 0.2984, 0.4464, 0.985], ["O", 0.9756, 0.164, 0.3578], ["Be", 0.5903, 0.4822, 0.5765], ["Si", 0.8183, 0.9116, 0.0879], ["O", 0.5577, 0.5632, 0.8533], ["Be", 0.8646, 0.7663, 0.5646], ["O", 0.3584, 0.3488, 0.7981], ["O", 0.6056, 0.7423, 0.6837], ["O", 0.934, 0.4061, 0.9854], ["O", 0.1137, 0.6854, 0.4921], ["O", 0.6038, 0.4002, 0.0039], ["O", 0.6249, 0.3561, 0.5473], ["O", 0.5399, 0.1637, 0.4566], ["O", 0.1699, 0.1228, 0.4717], ["O", 0.3449, 0.9632, 0.228], ["Si", 0.732, 0.1522, 0.1422], ["Si", 0.4713, 0.2694, 0.8147], ["Si", 0.199, 0.0187, 0.5548], ["Si", 0.426, 0.8729, 0.2953], ["O", 0.3857, 0.554, 0.1694], ["O", 0.5121, 0.6601, 0.0373], ["Si", 0.1059, 0.3811, 0.241], ["Si", 0.6397, 0.7211, 0.5591], ["O", 0.4665, 0.1627, 0.7308], ["Si", 0.3321, 0.4389, 0.1157], ["O", 0.9266, 0.9356, 0.1717], ["Si", 0.88, 0.512, 0.9152], ["O", 0.9355, 0.8949, 0.7591], ["O", 0.3156, 0.7183, 0.5783], ["O", 0.7605, 0.4688, 0.8595], ["Si", 0.8755, 0.1578, 0.7265], ["Si", 0.4033, 0.0395, 0.7287], ["O", 0.732, 0.0199, 0.0984], ["Si", 0.4164, 0.6802, 0.1272], ["O", 0.478, 0.2268, 0.9416], ["O", 0.8951, 0.6474, 0.602], ["O", 0.1834, 0.2665, 0.8975], ["O", 0.1604, 0.0912, 0.2514], ["O", 0.5267, 0.734, 0.4838], ["O", 0.2999, 0.7316, 0.0675], ["O", 0.9944, 0.219, 0.7682], ["Si", 0.5915, 0.8482, 0.7668], ["O", 0.5826, 0.3477, 0.7952], ["O", 0.8169, 0.2381, 0.0812], ["O", 0.1346, 0.6523, 0.701], ["Si", 0.9808, 0.9558, 0.6503], ["Si", 0.9404, 0.2874, 0.0531], ["Be", 0.5402, 0.0571, 0.4026], ["O", 0.1673, 0.463, 0.8045], ["O", 0.5281, 0.945, 0.3498], ["O", 0.7452, 0.7977, 0.5272], ["Si", 0.2326, 0.995, 0.9193], ["O", 0.714, 0.9056, 0.789], ["O", 0.3484, 0.8053, 0.3818], ["O", 0.9713, 0.8555, 0.5509], ["O", 0.9856, 0.7187, 0.1531], ["Si", 0.1148, 0.1658, 0.3546]]}, "run_times": ["r²SCAN and HSE06 on the channel's crystal in our DFT code (8 atoms): 8 s on 16 vCPUs (Intel Xeon).", "melt, quench and vibrations of the glass with PET-MAD, 6 runs (116 atoms): 2,391 to 2,605 s each on 4 vCPUs (AMD EPYC).", "r²SCAN relaxation of the glass in our DFT code, 6 runs (116 atoms): 122 to 390 s each on 16 vCPUs (AMD EPYC, Intel Xeon).", "levels of the glass in our DFT code, once with HSE06 and twice with dielectric-dependent PBE0, 6 runs (116 atoms): 245 to 318 s each on 16 vCPUs (AMD EPYC, Intel Xeon).", "melt and quench of the insulator on the channel with PET-MAD, 10 runs (290 atoms): 1,322 to 1,901 s each on 16 vCPUs (AMD EPYC).", "r²SCAN relaxation of the stack in our DFT code, 10 runs (386 atoms): 154 to 470 s each on 16 vCPUs (Intel Xeon)."]}